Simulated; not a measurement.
{"series": "Knocking Al, kicked with any ligands of its own, off bare Al(111), along the normal, after a modification (9 in the cell, or 10.9 per nm²)", "what_changes": "the modifier, and with it the site", "about": "These values are gathered from the members' own records, and the series may have further members that aren't given here. A pair of members is compared in the methods that have both. The methods disagree on it if two put it in opposite orders, each by more than any stated margin, and it's otherwise too close to tell if one is within that margin. Signs are counted likewise. A percentage is null where the mean size is within the margin. Agreement between methods doesn't show that they're right.", "quantities": [{"quantity": "the least kick that takes it off, in eV", "methods_and_checks": ["Molecular dynamics in r²SCAN in VASP, on few k-points, with each threshold found to within 3%. Where surfaces are compared, each has one site, chosen for its few bonds to the host, and beside a foreign atom if any is. It needn't be the easiest site. A group's atoms all get the same velocity, and the threshold for a recoil of just one of them could be quite different. A sample was searched again in other functionals. Three thresholds in r²SCAN were checked against electron-beam damage. A threshold's largest part is the energy to free an atom, which was checked by 24 elements' cohesive energies, without zero-point or spin–orbit terms. In r²SCAN those are a mean of 0.36 eV (6%) off, and the differences between elements 0.51 eV (25%), of which 94% have the right sign. The three thresholds meet the marks that were set beforehand, but those differences miss theirs, of 20%, so a comparison between elemental solids is rough."], "members": [{"member": "added Br: AlBr₂ from atom 65, with 2 bonds to Br", "note": "AlBr₃ leaves. Its own record lists doubts.", "r²SCAN": 1.73, "PBEsol": 2.8, "RPBE": 0.218}, {"member": "added Cl: AlCl₂ from atom 49, with 2 bonds to Cl", "note": "AlCl₃ leaves. Its own record lists doubts.", "r²SCAN": 3.09}, {"member": "added F: AlF from atom 57, with 4 bonds to F", "note": "AlF₂ leaves.", "r²SCAN": 8.12}, {"member": "added H: AlH from atom 63, with 6 bonds to Al and H", "note": "AlH₄ leaves. Its own record lists doubts.", "r²SCAN": 4.12}, {"member": "added O: Al from atom 48, with 12 bonds to Al and O", "r²SCAN": 9.03}]}, {"quantity": "the frozen removal energy, in eV", "methods_and_checks": ["In VASP, on few k-points. The energy to take the kicked atoms far away with every atom frozen, theirs and the slab's, as single points on the r²SCAN structure. The slab and the free atoms are each neutral, and each the lowest that a few starting spins led to. The other methods start from r²SCAN's electronic states, and only rVV10 has long-range dispersion. Nothing relaxes, so it's more than a desorption energy. It can't be measured."], "members": [{"member": "added Br: AlBr₂ from atom 65, with 2 bonds to Br", "note": "Its own record lists doubts.", "r²SCAN": 3.19, "r²SCAN+rVV10": 3.57, "PBEsol": 3.24, "RPBE": 2.28}, {"member": "added Cl: AlCl₂ from atom 49, with 2 bonds to Cl", "note": "Its own record lists doubts.", "r²SCAN": 3.63, "r²SCAN+rVV10": 3.93, "PBEsol": 3.6, "RPBE": 2.79}, {"member": "added F: AlF from atom 57, with 4 bonds to F", "r²SCAN": 7.79, "r²SCAN+rVV10": 7.95, "PBEsol": 7.23, "RPBE": 6.19}, {"member": "added H: AlH from atom 63, with 6 bonds to Al and H", "note": "Its own record lists doubts.", "r²SCAN": 4.69, "r²SCAN+rVV10": 4.81, "PBEsol": 4.52, "RPBE": 4.02}, {"member": "added O: Al from atom 48, with 12 bonds to Al and O", "r²SCAN": 8.03, "r²SCAN+rVV10": 8.22, "PBEsol": 7.85, "RPBE": 6.62}], "agreement": {"margin": 0.1, "all methods": {"on_each_member's_sign": {"agree": 5, "disagree": 0}, "on_each_pair's_order": {"agree": 10, "disagree": 0}}, "r²SCAN+rVV10 against r²SCAN": {"on_each_member's_sign": {"agree": 5, "disagree": 0}, "on_each_pair's_order": {"agree": 10, "disagree": 0}, "mean_difference": 0.23, "mean_absolute_difference_as_percent_of_the_mean_size": 4.2, "mean_absolute_difference_in_changes_between_members_as_percent_of_their_mean_size": 4.8}, "PBEsol against r²SCAN": {"on_each_member's_sign": {"agree": 5, "disagree": 0}, "on_each_pair's_order": {"agree": 10, "disagree": 0}, "mean_difference": -0.178, "mean_absolute_difference_as_percent_of_the_mean_size": 3.6, "mean_absolute_difference_in_changes_between_members_as_percent_of_their_mean_size": 9.9}, "RPBE against r²SCAN": {"on_each_member's_sign": {"agree": 5, "disagree": 0}, "on_each_pair's_order": {"agree": 10, "disagree": 0}, "mean_difference": -1.09, "mean_absolute_difference_as_percent_of_the_mean_size": 19.9, "mean_absolute_difference_in_changes_between_members_as_percent_of_their_mean_size": 17.6}}}]}